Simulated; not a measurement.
{"material": "amorphous Zr₅₇Ti₂₂Y₂₁ oxide", "nominal_atomic_percent": {"O": 65.46, "Ti": 7.6, "Y": 7.25, "Zr": 19.69}, "how_its_cells_were_made": "The learned potential PET-MAD-S 1.6 cooled 6 melts of about 101 atoms (starting temperature 3700 to 4300 K) at 81 to 95 K/ps, with its pressure corrected to DFT's, to 45% of their starting temperature, and then to 300 K in a few ps. VASP, in r²SCAN+rVV10 without spin, then relaxed each glass's atoms and volume at 0 K. Springs kept the hot anions from pairing. So fast a quench leaves more disorder than a real glass has, and the composition may really crystallise or unmix.", "cell": "Number 5 of 6. One cell's values scatter about the glass's.", "atoms_in_the_cell": {"O": 65, "Ti": 8, "Y": 6, "Zr": 20}, "structure": {"method": "A learned potential's quench, last relaxed in r²SCAN+rVV10 by our DFT code.", "cubic_cell_side_angstrom": 10.672, "positions_angstrom": {"O": [[8.59, 8.23, 1.2], [6.87, 4.28, 8.84], [9.38, 5.76, 9.41], [10.0, 5.23, 1.46], [2.01, 5.46, 2.71], [6.31, 7.45, 2.71], [0.19, 5.86, 4.78], [3.82, 7.9, 3.48], [4.62, 5.62, 7.46], [1.01, 0.33, 1.45], [8.95, 1.86, 8.14], [8.89, 7.27, 6.64], [3.35, 9.5, 7.77], [1.82, 4.29, 10.32], [4.49, 3.21, 8.9], [0.72, 2.83, 2.12], [6.59, 7.58, 8.66], [6.86, 1.63, 4.16], [8.42, 6.21, 3.53], [7.7, 3.92, 6.5], [6.74, 6.22, 5.62], [0.86, 6.96, 10.33], [6.15, 10.04, 2.45], [1.8, 0.51, 6.89], [8.77, 10.44, 2.79], [3.38, 2.36, 0.48], [3.0, 3.5, 6.88], [7.05, 1.46, 9.95], [9.28, 8.45, 9.22], [3.39, 1.25, 4.96], [1.56, 5.86, 7.91], [10.3, 10.41, 7.96], [9.29, 3.66, 4.2], [8.59, 0.89, 5.82], [1.88, 9.4, 10.09], [6.94, 6.36, 0.22], [2.66, 6.25, 5.47], [1.63, 3.51, 4.62], [5.42, 4.03, 0.54], [3.78, 7.43, 9.22], [3.67, 6.1, 0.63], [10.43, 8.19, 3.2], [2.03, 9.13, 4.86], [1.18, 8.3, 7.59], [1.51, 1.23, 9.63], [6.89, 10.03, 7.52], [3.52, 0.04, 2.43], [0.08, 1.19, 4.65], [5.88, 1.67, 1.51], [7.06, 9.59, 10.3], [0.68, 3.0, 7.51], [4.75, 8.1, 6.25], [1.91, 8.13, 1.77], [5.29, 10.41, 4.96], [5.79, 1.77, 6.79], [4.96, 4.0, 5.19], [3.66, 2.76, 3.11], [8.74, 2.08, 1.74], [9.94, 5.04, 7.04], [9.39, 0.17, 0.01], [7.55, 9.04, 5.01], [4.99, 5.08, 2.81], [4.23, 8.9, 0.58], [4.48, 0.59, 9.81], [10.03, 3.42, 10.04]], "Ti": [[2.66, 7.51, 0.17], [6.74, 0.56, 5.89], [0.13, 5.18, 10.55], [1.47, 9.99, 8.31], [7.83, 7.82, 10.21], [5.39, 2.27, 10.38], [4.97, 8.62, 2.3], [3.4, 3.08, 5.12]], "Y": [[6.97, 5.3, 2.03], [5.27, 5.71, 9.63], [5.14, 9.3, 9.12], [1.75, 1.28, 3.32], [4.79, 6.24, 4.63], [10.67, 8.99, 1.0]], "Zr": [[3.14, 7.17, 7.33], [10.53, 1.32, 6.7], [3.44, 10.03, 5.82], [7.5, 0.4, 1.19], [5.06, 1.1, 3.31], [6.93, 7.98, 6.59], [2.95, 0.24, 0.46], [3.57, 4.25, 1.63], [2.41, 2.94, 8.97], [5.67, 3.81, 7.13], [8.75, 3.89, 8.38], [8.33, 8.33, 3.29], [10.45, 1.86, 0.57], [10.32, 7.03, 8.06], [8.64, 5.4, 5.39], [0.23, 4.55, 3.14], [8.89, 1.6, 3.86], [1.21, 4.72, 6.3], [8.39, 0.05, 8.85], [1.64, 7.47, 3.72]]}}, "density": {"method": "The volume that VASP's r²SCAN+rVV10 gave after the learned potential's quench.", "known_error": "It was 4% from the measured density (root mean square) in 45 oxide glasses and dense films.", "g_per_cm3": 5.17}, "thermal_conductivity": {"method": "Calculated by the harmonic theory of Allen and Feldman, in r²SCAN+rVV10 without spin, by our plane-wave PAW DFT code. That relaxed the cell's atoms again at its volume, to 0.003 eV/Å, and found its force constants by perturbation theory, at 500 eV and Γ. They were interpolated to 4×4×4 wavevectors, with the long-ranged forces of the Born charges. A mode's diffusivity sums its couplings to the others by the heat flux, and we gave that sum's delta function a Gaussian's standard deviation of 1.2 meV, which is four spacings of the lower half of the modes. The modes have Bose–Einstein statistics, and the structure is frozen at every temperature. Anharmonicity, the long free paths of sound waves, any electrons' heat and a film's interfaces are left out.", "known_error": "It usually reads low, and it failed its check on films. For about 55 bulk oxide glasses at room temperature, it gave a median 0.8 of the measured value, and 0.65 to 1.1 for eight in ten. About a quarter of those were measured as diffusivities, which we multiplied by our own heat capacities. For 19 oxide and nitride films the median was 0.8 too, but that range was 0.5 to 1.6, and it predicted the changes between one laboratory's films no better than assuming none. In–Zn and In–Ga–Zn oxides read 0.45 to 0.75, and no oxide of Hf or Zr could be checked. Other temperatures are nearly unchecked, and the cold values can be much lower still, as Si₃N₄'s was at 100 K.", "at_300_k_w_per_m_k": 1.08, "along_x_y_and_z_at_300_k_w_per_m_k": [1.1, 1.04, 1.11], "by_temperature_w_per_m_k": {"100 K": 0.512, "150 K": 0.734, "200 K": 0.893, "250 K": 1.0, "300 K": 1.08, "400 K": 1.18, "500 K": 1.23, "600 K": 1.26}}, "dielectric_response": {"method": "Perturbation theory in r²SCAN+rVV10 by our DFT code, on a shifted 2×2×2 mesh, with the ions' part from the harmonic modes at Γ. One soft mode can dominate that part in a cell.", "known_error": "These weren't themselves checked against measurements. In 356 oxide cells both constants were a median 2% above those of a method in VASP, whose static constant erred by about 25% against measured oxides. That one was 1.6 to 1.8 times too high for five of nine films with much La or Zr, and only 0.4 to 0.6 of the four highest measured constants, those of Nb₂O₅, SrTa₂O₆, LaLuO₃ and a bismuth borate.", "electronic_dielectric_constant": 4.81, "static_dielectric_constant": 28.0, "mean_born_charges_e": {"O": -2.59, "Ti": 4.92, "Y": 3.96, "Zr": 5.28}}, "run_times": ["r²SCAN+rVV10 relaxation, perturbation theory with a field and Allen–Feldman sums in our DFT code (99 atoms): 529 s on 16 vCPUs (AMD EPYC)."]}